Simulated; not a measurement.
{"formula": "CaY2Po4", "space_group": "P2/m", "property": "spin–orbit splittings at the band edges", "method": {"name": "r²SCAN with spin–orbit coupling", "program": "dft", "known_error": "In our tests on 11 semiconductors with no atom heavier than tellurium, r²SCAN's split-off energies were typically 5% under the measured ones (in Carrier and Wei, arXiv:cond-mat/0403409), while its gaps are usually too narrow, and its spin splittings have had only one test against measurement (Sakano et al., arXiv:1205.3005)."}, "notes": ["The bands, and so the gap, were made self-consistent with spin–orbit coupling, with no atom moved.", "The remaining notes are on the crystal's structure and ground state.", "Nearly all the compounds of Po from which the hull is built are copies of like elements' compounds, so a missing competing phase is likelier than usual.", "Without spin–orbit coupling, the gap in r²SCAN+rVV10 of a compound of Pb, Bi or Po can be far wider than the real one, as it is in PbTe and Bi₂Te₃.", "With spin–orbit coupling a gap in r²SCAN+rVV10 is usually too narrow, so it needn't be nearer the real one than the gap without."], "values": {"r²SCAN_gap_without_the_coupling_eV": 0.7, "r²SCAN_gap_with_the_coupling_eV": 0.0}, "structure": {"cell": {"a": 7.663, "b": 4.473, "c": 7.813, "beta": 108.04}, "sites": [["Ca", "1a", 0, 0, 0], ["Y", "1f", 0, 0.5, 0.5], ["Y", "1g", 0.5, 0, 0.5], ["Po", "2m", 0.2513, 0, 0.7457], ["Po", "2n", 0.2622, 0.5, 0.2487]], "relaxed_in": "r²SCAN+rVV10", "starting_structure": "a guess, made by putting other elements into another crystal's structure, with its cell estimated from like compounds, by learned potentials and a fit to DFT's volumes"}, "ground_state": {"method": "r²SCAN+rVV10", "program": "dft", "energy_above_hull_meV_per_atom": 14, "magnetic_order": "none"}, "notes_on_the_results": {"notes": ["With the coupling any gap is under 0.05 eV in this functional, so there are no band edges to tell of.", "HSE06 with the coupling keeps a gap, of 0.07 eV."]}, "run_times": {"this_property": ["r²SCAN single point, 2 runs (7 atoms): 11 s (36 k-points) and 28 s (144 k-points) on 4 vCPUs (Intel Xeon).", "r²SCAN single point with band energies (7 atoms, 96 k-points, bands at 162 k-points): 20 s on 16 vCPUs (Intel Xeon).", "r²SCAN single point with band energies (7 atoms, 96 k-points, bands at 5 k-points): 50 s on 4 vCPUs (Intel Xeon).", "r²SCAN+SOC single point with band energies (7 atoms, 54 k-points, with a search for the band edges over many further k-points): 8.6 min on 16 vCPUs (Intel Xeon).", "Together these used 2.5 vCPU-hours."]}}